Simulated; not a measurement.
{"material": "amorphous Co₅₇B₃₂P₁₁", "nominal_atomic_percent": {"B": 32.0, "Co": 57.0, "P": 11.0}, "how_its_cells_were_made": "The learned potential PET-OMat-S 1.0 cooled 4 melts of about 100 atoms (starting temperature 2500 to 2700 K) at 70 to 73 K/ps, with its pressure corrected to DFT's, to 45% of their starting temperature, and then to 300 K in a few ps. VASP, in r²SCAN at one k-point, with collinear spin from a ferromagnetic start, then relaxed each glass's atoms and volume at 0 K. So fast a quench leaves more disorder than a real glass has, and the composition may really crystallise or unmix.", "cell": "Number 3 of 4. One cell's values scatter about the glass's.", "atoms_in_the_cell": {"B": 32, "Co": 57, "P": 11}, "structure": {"method": "A learned potential's quench, relaxed in r²SCAN by VASP.", "cubic_cell_side_angstrom": 9.675, "positions_angstrom": {"B": [[2.58, 2.88, 1.33], [4.49, 4.86, 8.23], [7.37, 9.55, 7.09], [8.51, 6.82, 6.54], [7.85, 4.72, 1.79], [6.54, 6.1, 1.36], [0.44, 2.94, 4.55], [6.23, 3.75, 1.96], [0.25, 3.87, 7.09], [4.23, 7.69, 8.14], [7.92, 1.6, 3.06], [6.73, 6.42, 9.21], [7.7, 3.48, 8.43], [5.15, 1.28, 2.52], [2.56, 0.08, 0.32], [1.22, 1.35, 4.78], [8.38, 1.16, 6.61], [1.49, 9.49, 2.16], [9.58, 2.25, 2.72], [9.3, 4.55, 5.46], [8.63, 8.41, 0.24], [3.7, 0.51, 7.76], [4.89, 3.2, 8.84], [5.09, 1.3, 8.54], [2.37, 0.7, 3.67], [2.45, 6.0, 5.82], [1.77, 6.97, 9.59], [9.45, 5.6, 2.62], [5.8, 7.93, 8.81], [8.61, 4.31, 0.08], [1.63, 3.43, 0.0], [2.54, 1.8, 7.27]], "Co": [[4.15, 4.82, 6.05], [4.23, 1.5, 4.29], [2.39, 2.84, 5.53], [0.24, 7.41, 8.21], [7.56, 6.34, 3.11], [5.25, 7.02, 2.65], [4.5, 9.33, 9.54], [8.18, 5.4, 7.94], [6.35, 2.45, 3.42], [0.97, 9.04, 4.2], [3.38, 4.36, 0.16], [9.1, 8.86, 6.16], [6.55, 4.44, 0.13], [2.94, 8.03, 1.36], [7.62, 7.85, 8.05], [0.84, 8.78, 0.37], [7.3, 5.36, 5.53], [6.96, 7.91, 5.53], [8.19, 3.14, 6.4], [3.72, 7.6, 6.11], [3.32, 0.88, 1.94], [9.58, 7.66, 2.33], [8.5, 6.32, 0.65], [2.92, 6.12, 7.98], [7.95, 2.61, 1.36], [2.68, 0.28, 5.91], [4.28, 3.19, 2.24], [2.19, 3.79, 7.69], [6.73, 8.21, 0.84], [5.54, 4.72, 3.73], [0.73, 5.72, 6.59], [8.94, 1.24, 4.63], [2.47, 8.58, 8.19], [3.25, 1.96, 9.21], [9.52, 2.81, 8.82], [6.43, 9.54, 3.49], [5.71, 2.0, 0.65], [3.41, 6.09, 4.01], [1.2, 4.86, 4.19], [4.46, 2.2, 6.81], [8.9, 0.22, 8.45], [8.97, 0.29, 2.11], [1.89, 2.59, 3.17], [0.8, 5.19, 9.05], [5.46, 9.23, 7.32], [9.29, 6.71, 4.67], [1.13, 1.57, 1.0], [0.61, 1.75, 6.71], [8.52, 3.9, 3.66], [4.8, 6.42, 0.05], [6.09, 4.0, 7.43], [6.54, 1.18, 5.65], [6.95, 1.69, 8.11], [3.46, 8.68, 3.74], [5.68, 6.43, 7.34], [1.73, 5.89, 1.64], [0.29, 3.93, 1.53]], "P": [[6.05, 3.31, 5.41], [3.43, 3.93, 4.07], [4.99, 9.32, 5.22], [7.51, 0.64, 0.39], [5.41, 6.54, 4.89], [8.41, 8.67, 3.94], [1.24, 0.84, 8.6], [1.77, 7.23, 3.33], [1.48, 7.94, 6.3], [4.94, 9.01, 1.97], [3.94, 5.49, 1.87]]}}, "density": {"method": "The volume that VASP's r²SCAN gave after the learned potential's quench.", "known_error": "Against 31 measured amorphous metals it was 3% high on average, and its root-mean-square error in a change was 9%.", "g_per_cm3": 7.42}}